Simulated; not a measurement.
{"formula": "La8RuAg2N", "space_group": "P-1", "property": "electric field gradients and quadrupole couplings", "method": {"name": "r²SCAN", "program": "dft", "known_error": "In our tests on 74 crystals, 83 quadrupole couplings of various elements lay typically 10% from the measured ones, and within 25% four times in five, though small ones can be far off."}, "notes": ["The gradients are for atoms at rest. Vzz is the tensor's principal value of largest size. A coupling is the size of eQVzz/h, for the isotope's tabulated quadrupole moment Q (Stone, IAEA, INDC(NDS)-0833, 2021). A site's number counts its element's sites in the structure's order."], "caution": "Some of these results are doubtful; see the notes after them.", "structure": {"cell": {"a": 6.677, "b": 7.147, "c": 7.75, "alpha": 94.42, "beta": 101.37, "gamma": 93.02}, "sites": [["La", "2i", 0.1536, 0.709, 0.4159], ["La", "2i", 0.2204, 0.6073, 0.9642], ["La", "2i", 0.2253, 0.1861, 0.2955], ["La", "2i", 0.2786, 0.0604, 0.7798], ["Ru", "1a", 0, 0, 0], ["Ag", "2i", 0.4248, 0.454, 0.6627], ["N", "1b", 0, 0, 0.5]], "relaxed_in": "r²SCAN", "starting_structure": "a calculated one from the Alexandria database"}, "values": {"sites": {"La1": {"Vzz_1e21_V_per_m2": -17.2, "asymmetry": 0.38, "isotope": "139La", "quadrupole_coupling_size_MHz": 85.6, "highest_NQR_line_MHz": 18.1}, "La2": {"Vzz_1e21_V_per_m2": 11.6, "asymmetry": 0.71, "isotope": "139La", "quadrupole_coupling_size_MHz": 58.0, "highest_NQR_line_MHz": 11.8}, "La3": {"Vzz_1e21_V_per_m2": -14.7, "asymmetry": 0.66, "isotope": "139La", "quadrupole_coupling_size_MHz": 73.4, "highest_NQR_line_MHz": 15.0}, "La4": {"Vzz_1e21_V_per_m2": -11.2, "asymmetry": 0.88, "isotope": "139La", "quadrupole_coupling_size_MHz": 55.6, "highest_NQR_line_MHz": 10.9}, "Ru": {"Vzz_1e21_V_per_m2": -19.4, "asymmetry": 0.46, "isotope": "101Ru", "quadrupole_coupling_size_MHz": 216, "highest_NQR_line_MHz": 62.3}, "Ag": {"Vzz_1e21_V_per_m2": -6.09, "asymmetry": 0.51}, "N": {"Vzz_1e21_V_per_m2": 1.82, "asymmetry": 0.83, "Vzz_axis": "towards a neighbouring La", "isotope": "14N", "quadrupole_coupling_size_MHz": 0.897, "highest_NQR_line_MHz": 0.86}}}, "ground_state": {"method": "r²SCAN", "program": "dft", "energy_above_hull_meV_per_atom": 69, "magnetic_order": "none", "kind_of_order_is_decided_in_this_method": false}, "notes_on_the_results": {"notes": ["By Löwdin's projections, N's p orbital along the axis of Vzz holds 1.34 electrons, and the two across it 1.37 each on average. These counts move charge from anions to cations, so they compare only between sites with like neighbours, and to about 0.03 electron. In our tests an imbalance of under 0.2 electron followed the gradient poorly.", "At La1, La2, La3, La4, Ru and Ag, a coarser mesh of k-points may change the gradient by up to a quarter, or by 0.04 × 10²¹ V/m² where it is small.", "Where the asymmetry is near 1, Vzz's sign and axis say little."]}, "run_times": {"this_property": ["r²SCAN single point with electric field gradients, 2 runs (12 atoms): 33 s (280 k-points) and 54 s (560 k-points) on 16 vCPUs (AMD EPYC).", "r²SCAN single point (12 atoms, 280 k-points): 49 s on 16 vCPUs (AMD EPYC).", "Together these used 36 vCPU-minutes."]}}